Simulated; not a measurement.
{"material": "monolayer PbI₂ on Rh(110)", "family": "contacts to monolayer semiconductors", "design": {"channel": "PbI2", "contact": "Rh", "face": "(110)"}, "system": "monolayer PbI₂ on Rh(110)", "channel": "PbI₂", "contact": "Rh", "contact_structure": "fcc", "contact_face": "(110)", "method": "One unstrained sheet on a slab of the contact, relaxed in r²SCAN+rVV10 by our DFT code, with 0.1 eV of Gaussian smearing, from a structure that the learned potential PET-MAD had chosen and relaxed. The Fermi level and the electrostatic potential are from r²SCAN+rVV10 single points in our DFT code. The work of separation is from r²SCAN+rVV10 single points on the whole and its two parts, in our DFT code. The free sheet's HSE06 band edges, from our DFT code, with spin–orbit shifts from HSE06 runs with and without the coupling in our DFT code, are placed by the electrostatic potential at the sheet's innermost atoms. The values are the cells' weighted mean. The check against measurements used spin–orbit shifts from r²SCAN+rVV10 in VASP, and wasn't repeated with the shifts that are used here.", "check_against_measurements": {"summary": "Against published spectra of 18 monolayers on clean conductors (such as those of Bruix et al.), hole barriers were 0.20 eV off (root mean square, and 0.64 at worst), and the change from one channel to another 0.13 eV off, while three monolayer transistors' electron barriers (Xing et al. and Liu et al.) were 0.16 to 0.63 eV under the calculated ones. The change from one contact to another is much less sure: in those spectra it was 0.23 eV off, no better than predicting no change (0.20), and in devices, mostly of thicker flakes that were calculated as one sheet, it was 0.34 eV off against 0.42, a gain that rests on one laboratory's series, with only 5 of 14 large calculated changes measured at half their size or more. One more measured contact gave no result, as its relaxation didn't settle. A later comparison, with one spectrum each of MoSSe, WSSe, PtTe₂, phosphorene, arsenene and PbI₂ (such as that of Sakano et al.), was worse: their hole barriers were 0.38 eV off (0.73 for phosphorene), and a change of channel 0.41 eV, against 0.73 for predicting none. Beyond those, only the dichalcogenides of Mo and W, PtSe₂, InSe and GaSe were compared. The other properties, the metallic compounds and most of the other contacts weren't.", "properties": {"electron barrier": {"bar": "missed, with an error of 0.23 eV in a change of contact in spectra, against 0.20 for predicting no change, though it met the bar in devices and, over all the spectra, for a change of channel", "least_change_taken_as_resolved": "0.45 eV"}, "hole barrier": {"bar": "missed, with an error of 0.23 eV in a change of contact in spectra, against 0.20 for predicting no change, though it met the bar in devices and, over all the spectra, for a change of channel", "least_change_taken_as_resolved": "0.45 eV"}}, "failed": {"a barrier's change between two contacts, against spectra": "an error in a change of 0.23 eV, against a bar of 0.40 and 0.20 for predicting no change, though it beat that against devices"}}, "limits": "This is an ideal, clean and static contact to an undoped sheet, unlike a metal that is evaporated straight onto one. The free sheet's edges are moved rigidly, which leaves out the contact's screening of the gap and the mixing of their states. Barriers read from transistors can be far lower. Only pure Fe, Co and Ni have spin, and no charge density wave is looked for, though a contact's free top layer can relax into one. The sheet can shift one thin slab's work function by up to about 0.3 eV.", "caution": "Some of these results are doubtful; see the notes after them.", "definitions": "The electron barrier is the sheet's conduction edge less the Fermi level, and the hole barrier the Fermi level less its valence edge. The spacing is between the two facing planes of atoms. The work of separation parts the two without letting either relax.", "free_sheet": {"structure": "1T", "lattice_A": [4.556, 4.556], "ionisation_energy_eV": 6.732, "electron_affinity_eV": 4.278}, "values": {"electron_barrier_eV": 0.813, "hole_barrier_eV": 1.641, "work_function_of_slab_underside_eV": 4.606, "vacuum_level_change_on_adding_sheet_eV": 0.124, "rigid_work_of_separation_J_per_m2": 1.795, "spacing_between_outer_planes_A": 2.082}, "cells": [{"contact_thickness": "6 planes", "contact_strains": [0.0417, -0.0279], "area_A2": 143.79, "weight": 0.5, "values": {"electron_barrier_eV": 0.826, "hole_barrier_eV": 1.628, "work_function_of_slab_underside_eV": 4.534, "vacuum_level_change_on_adding_sheet_eV": 0.22, "rigid_work_of_separation_J_per_m2": 1.779, "spacing_between_outer_planes_A": 2.153}, "largest_force_eV_per_A": 0.028, "structure_from_learned_potential": {"cell_A": [[0.0, 7.891, 0.0], [-18.223, 0.0, 0.0], [0.0, 0.0, 26.798]], "symbols": ["I", "Pb", "I", "I", "Pb", "I", "I", "Pb", "I", "I", "Pb", "I", "I", "Pb", "I", "I", "Pb", "I", "I", "Pb", "I", "I", "Pb", "I", "Rh", "Rh", "Rh", "Rh", "Rh", "Rh", "Rh", "Rh", "Rh", "Rh", "Rh", "Rh", "Rh", "Rh", "Rh", "Rh", "Rh", "Rh", "Rh", "Rh", "Rh", "Rh", "Rh", "Rh", "Rh", "Rh", "Rh", "Rh", "Rh", "Rh", "Rh", "Rh", "Rh", "Rh", "Rh", "Rh", "Rh", "Rh", "Rh", "Rh", "Rh", "Rh", "Rh", "Rh", "Rh", "Rh", "Rh", "Rh", "Rh", "Rh", "Rh", "Rh", "Rh", "Rh", "Rh", "Rh", "Rh", "Rh", "Rh", "Rh", "Rh", "Rh", "Rh", "Rh", "Rh", "Rh", "Rh", "Rh", "Rh", "Rh", "Rh", "Rh", "Rh", "Rh", "Rh", "Rh", "Rh", "Rh", "Rh", "Rh", "Rh", "Rh", "Rh", "Rh"], "positions_A": [[-20.45, 4.969, 18.511], [-20.46, 5.923, 15.162], [-17.201, 5.936, 15.291], [-22.86, 8.96, 19.6], [-23.008, 11.595, 17.936], [-21.863, 9.895, 15.3], [-16.223, 5.022, 19.592], [-16.063, 7.653, 17.924], [-13.372, 6.276, 15.745], [-18.586, 8.921, 18.59], [-18.614, 9.853, 15.185], [-15.306, 10.018, 15.638], [-11.569, 5.314, 19.75], [-11.548, 7.882, 17.837], [-9.412, 6.601, 15.809], [-13.814, 9.153, 19.798], [-13.894, 11.764, 18.019], [-11.43, 10.529, 15.806], [-7.042, 5.23, 19.78], [-6.958, 7.831, 17.987], [-5.533, 6.055, 15.627], [-9.267, 9.263, 19.728], [-9.311, 11.843, 17.826], [-7.466, 10.251, 15.749], [0.018, 4.049, 13.484], [0.029, -0.122, 13.509], [-2.632, 3.826, 13.512], [-2.622, 0.135, 13.493], [-5.244, 4.018, 13.478], [-5.238, -0.066, 13.475], [-7.828, 3.884, 13.46], [-7.82, 0.055, 13.465], [-10.422, 3.922, 13.456], [-10.405, -0.026, 13.456], [-13.006, 4.003, 13.468], [-12.999, -0.062, 13.462], [-15.583, 3.873, 13.477], [-15.582, 0.071, 13.48], [-16.898, 5.915, 12.117], [-16.915, 1.966, 12.194], [-1.334, 5.918, 12.19], [-1.266, 1.975, 12.191], [-3.909, 5.915, 12.191], [-3.93, 1.975, 12.114], [-6.515, 5.913, 12.18], [-6.513, 1.964, 12.174], [-9.106, 5.897, 12.179], [-9.123, 1.965, 12.178], [-11.707, 5.911, 12.178], [-11.72, 1.952, 12.18], [-14.313, 5.909, 12.174], [-14.312, 1.965, 12.179], [-15.62, 0.0, 10.894], [-15.62, 3.945, 10.894], [-18.223, 0.0, 10.894], [-18.223, 3.945, 10.894], [-2.603, 0.0, 10.894], [-2.603, 3.945, 10.894], [-5.206, 0.0, 10.894], [-5.206, 3.945, 10.894], [-7.81, 0.0, 10.894], [-7.81, 3.945, 10.894], [-10.413, 0.0, 10.894], [-10.413, 3.945, 10.894], [-13.016, 0.0, 10.894], [-13.016, 3.945, 10.894], [-14.318, 1.973, 9.523], [-14.318, 5.918, 9.523], [-16.921, 1.973, 9.523], [-16.921, 5.918, 9.523], [-1.302, 1.973, 9.523], [-1.302, 5.918, 9.523], [-3.905, 1.973, 9.523], [-3.905, 5.918, 9.523], [-6.508, 1.973, 9.523], [-6.508, 5.918, 9.523], [-9.112, 1.973, 9.523], [-9.112, 5.918, 9.523], [-11.715, 1.973, 9.523], [-11.715, 5.918, 9.523], [-13.016, 3.945, 8.179], [-13.016, 0.0, 8.179], [-15.62, 3.945, 8.179], [-15.62, 0.0, 8.179], [0.0, 3.945, 8.179], [0.0, 0.0, 8.179], [-2.603, 3.945, 8.179], [-2.603, 0.0, 8.179], [-5.206, 3.945, 8.179], [-5.206, 0.0, 8.179], [-7.81, 3.945, 8.179], [-7.81, 0.0, 8.179], [-10.413, 3.945, 8.179], [-10.413, 0.0, 8.179], [-11.715, 5.918, 7.0], [-11.715, 1.973, 7.0], [-14.318, 5.918, 7.0], [-14.318, 1.973, 7.0], [-16.921, 5.918, 7.0], [-16.921, 1.973, 7.0], [-1.302, 5.918, 7.0], [-1.302, 1.973, 7.0], [-3.905, 5.918, 7.0], [-3.905, 1.973, 7.0], [-6.508, 5.918, 7.0], [-6.508, 1.973, 7.0], [-9.112, 5.918, 7.0], [-9.112, 1.973, 7.0]]}, "structure_after_dft": {"cell_A": [[0.0, 7.891, 0.0], [-18.223, 0.0, 0.0], [0.0, 0.0, 26.798]], "symbols": ["I", "Pb", "I", "I", "Pb", "I", "I", "Pb", "I", "I", "Pb", "I", "I", "Pb", "I", "I", "Pb", "I", "I", "Pb", "I", "I", "Pb", "I", "Rh", "Rh", "Rh", "Rh", "Rh", "Rh", "Rh", "Rh", "Rh", "Rh", "Rh", "Rh", "Rh", "Rh", "Rh", "Rh", "Rh", "Rh", "Rh", "Rh", "Rh", "Rh", "Rh", "Rh", "Rh", "Rh", "Rh", "Rh", "Rh", "Rh", "Rh", "Rh", "Rh", "Rh", "Rh", "Rh", "Rh", "Rh", "Rh", "Rh", "Rh", "Rh", "Rh", "Rh", "Rh", "Rh", "Rh", "Rh", "Rh", "Rh", "Rh", "Rh", "Rh", "Rh", "Rh", "Rh", "Rh", "Rh", "Rh", "Rh", "Rh", "Rh", "Rh", "Rh", "Rh", "Rh", "Rh", "Rh", "Rh", "Rh", "Rh", "Rh", "Rh", "Rh", "Rh", "Rh", "Rh", "Rh", "Rh", "Rh", "Rh", "Rh", "Rh", "Rh"], "positions_A": [[-20.436, 4.956, 18.576], [-20.255, 5.95, 15.159], [-16.869, 6.079, 15.165], [-22.612, 9.044, 19.464], [-23.026, 11.707, 17.968], [-22.188, 10.022, 15.157], [-16.451, 5.095, 19.456], [-16.035, 7.764, 17.969], [-13.175, 6.874, 15.898], [-18.631, 8.897, 18.562], [-18.8, 9.894, 15.152], [-15.456, 10.114, 15.571], [-11.891, 5.776, 19.704], [-11.385, 8.374, 17.922], [-9.263, 7.049, 15.786], [-13.783, 9.63, 19.673], [-14.057, 12.085, 17.78], [-11.568, 10.992, 15.779], [-7.05, 5.681, 19.67], [-6.778, 8.139, 17.781], [-5.375, 6.166, 15.569], [-8.944, 9.718, 19.703], [-9.452, 12.32, 17.919], [-7.658, 10.82, 15.898], [0.021, 4.02, 13.443], [0.013, -0.044, 13.483], [-2.616, 3.905, 13.48], [-2.624, 0.072, 13.44], [-5.247, 4.004, 13.474], [-5.244, -0.014, 13.485], [-7.831, 3.916, 13.425], [-7.844, -0.015, 13.419], [-10.415, 3.927, 13.423], [-10.413, -0.018, 13.423], [-12.985, 3.933, 13.42], [-12.997, -0.03, 13.426], [-15.584, 3.929, 13.484], [-15.581, 0.058, 13.472], [-16.909, 5.919, 12.133], [-16.92, 1.983, 12.204], [-1.328, 5.919, 12.217], [-1.276, 1.974, 12.215], [-3.907, 5.929, 12.205], [-3.918, 1.974, 12.133], [-6.506, 5.915, 12.208], [-6.524, 1.971, 12.214], [-9.115, 5.903, 12.201], [-9.111, 1.969, 12.202], [-11.715, 5.915, 12.202], [-11.712, 1.957, 12.201], [-14.303, 5.916, 12.214], [-14.321, 1.969, 12.208], [-15.62, 0.0, 10.882], [-15.62, 3.945, 10.882], [-18.223, 0.0, 10.882], [-18.223, 3.945, 10.882], [-2.603, 0.0, 10.882], [-2.603, 3.945, 10.882], [-5.206, 0.0, 10.882], [-5.206, 3.945, 10.882], [-7.81, 0.0, 10.882], [-7.81, 3.945, 10.882], [-10.413, 0.0, 10.882], [-10.413, 3.945, 10.882], [-13.016, 0.0, 10.882], [-13.016, 3.945, 10.882], [-14.318, 1.973, 9.548], [-14.318, 5.918, 9.548], [-16.921, 1.973, 9.548], [-16.921, 5.918, 9.548], [-1.302, 1.973, 9.548], [-1.302, 5.918, 9.548], [-3.905, 1.973, 9.548], [-3.905, 5.918, 9.548], [-6.508, 1.973, 9.548], [-6.508, 5.918, 9.548], [-9.112, 1.973, 9.548], [-9.112, 5.918, 9.548], [-11.715, 1.973, 9.548], [-11.715, 5.918, 9.548], [-13.016, 3.945, 8.194], [-13.016, 0.0, 8.194], [-15.62, 3.945, 8.194], [-15.62, 0.0, 8.194], [0.0, 3.945, 8.194], [0.0, 0.0, 8.194], [-2.603, 3.945, 8.194], [-2.603, 0.0, 8.194], [-5.206, 3.945, 8.194], [-5.206, 0.0, 8.194], [-7.81, 3.945, 8.194], [-7.81, 0.0, 8.194], [-10.413, 3.945, 8.194], [-10.413, 0.0, 8.194], [-11.715, 5.918, 7.031], [-11.715, 1.973, 7.031], [-14.318, 5.918, 7.031], [-14.318, 1.973, 7.031], [-16.921, 5.918, 7.031], [-16.921, 1.973, 7.031], [-1.302, 5.918, 7.031], [-1.302, 1.973, 7.031], [-3.905, 5.918, 7.031], [-3.905, 1.973, 7.031], [-6.508, 5.918, 7.031], [-6.508, 1.973, 7.031], [-9.112, 5.918, 7.031], [-9.112, 1.973, 7.031]]}}, {"contact_thickness": "7 planes", "contact_strains": [0.0417, -0.0279], "area_A2": 143.79, "weight": 0.5, "values": {"electron_barrier_eV": 0.801, "hole_barrier_eV": 1.653, "work_function_of_slab_underside_eV": 4.679, "vacuum_level_change_on_adding_sheet_eV": 0.028, "rigid_work_of_separation_J_per_m2": 1.811, "spacing_between_outer_planes_A": 2.012}, "largest_force_eV_per_A": 0.029, "structure_from_learned_potential": {"cell_A": [[0.0, 7.891, 0.0], [-18.223, 0.0, 0.0], [0.0, 0.0, 28.139]], "symbols": ["I", "Pb", "I", "I", "Pb", "I", "I", "Pb", "I", "I", "Pb", "I", "I", "Pb", "I", "I", "Pb", "I", "I", "Pb", "I", "I", "Pb", "I", "Rh", "Rh", "Rh", "Rh", "Rh", "Rh", "Rh", "Rh", "Rh", "Rh", "Rh", "Rh", "Rh", "Rh", "Rh", "Rh", "Rh", "Rh", "Rh", "Rh", "Rh", "Rh", "Rh", "Rh", "Rh", "Rh", "Rh", "Rh", "Rh", "Rh", "Rh", "Rh", "Rh", "Rh", "Rh", "Rh", "Rh", "Rh", "Rh", "Rh", "Rh", "Rh", "Rh", "Rh", "Rh", "Rh", "Rh", "Rh", "Rh", "Rh", "Rh", "Rh", "Rh", "Rh", "Rh", "Rh", "Rh", "Rh", "Rh", "Rh", "Rh", "Rh", "Rh", "Rh", "Rh", "Rh", "Rh", "Rh", "Rh", "Rh", "Rh", "Rh", "Rh", "Rh", "Rh", "Rh", "Rh", "Rh", "Rh", "Rh", "Rh", "Rh", "Rh", "Rh", "Rh", "Rh", "Rh", "Rh", "Rh", "Rh", "Rh", "Rh", "Rh", "Rh", "Rh", "Rh", "Rh", "Rh"], "positions_A": [[-20.692, 4.856, 19.79], [-20.724, 5.91, 16.521], [-17.486, 5.918, 16.683], [-23.058, 8.908, 20.77], [-23.286, 11.561, 19.175], [-22.243, 9.864, 16.426], [-16.454, 4.932, 20.847], [-16.278, 7.609, 19.282], [-13.628, 6.268, 17.022], [-18.811, 8.832, 19.956], [-18.922, 9.861, 16.519], [-15.551, 9.969, 16.955], [-11.789, 5.254, 21.07], [-11.822, 7.831, 19.162], [-9.697, 6.484, 17.168], [-14.052, 9.152, 21.139], [-14.091, 11.709, 19.272], [-11.655, 10.478, 17.129], [-7.215, 5.139, 21.117], [-7.248, 7.765, 19.304], [-5.816, 6.04, 16.886], [-9.533, 9.172, 21.094], [-9.538, 11.751, 19.201], [-7.721, 10.136, 17.073], [0.02, 4.027, 14.829], [0.034, -0.095, 14.855], [-2.614, 3.8, 14.894], [-2.595, 0.13, 14.871], [-5.244, 4.014, 14.851], [-5.241, -0.058, 14.859], [-7.835, 3.891, 14.824], [-7.835, 0.074, 14.828], [-10.422, 3.959, 14.818], [-10.411, -0.031, 14.815], [-13.008, 3.991, 14.822], [-12.998, -0.036, 14.818], [-15.589, 3.876, 14.841], [-15.586, 0.084, 14.845], [-16.895, 5.916, 13.471], [-16.913, 1.964, 13.546], [-1.331, 5.916, 13.548], [-1.262, 1.972, 13.53], [-3.911, 5.915, 13.54], [-3.929, 1.968, 13.455], [-6.511, 5.916, 13.528], [-6.522, 1.968, 13.519], [-9.106, 5.9, 13.532], [-9.125, 1.971, 13.533], [-11.711, 5.916, 13.53], [-11.718, 1.955, 13.533], [-14.316, 5.907, 13.527], [-14.308, 1.971, 13.53], [-15.62, 0.0, 12.206], [-15.62, 3.945, 12.206], [-18.223, 0.0, 12.206], [-18.223, 3.945, 12.206], [-2.603, 0.0, 12.206], [-2.603, 3.945, 12.206], [-5.206, 0.0, 12.206], [-5.206, 3.945, 12.206], [-7.81, 0.0, 12.206], [-7.81, 3.945, 12.206], [-10.413, 0.0, 12.206], [-10.413, 3.945, 12.206], [-13.016, 0.0, 12.206], [-13.016, 3.945, 12.206], [-14.318, 1.973, 10.881], [-14.318, 5.918, 10.881], [-16.921, 1.973, 10.881], [-16.921, 5.918, 10.881], [-1.302, 1.973, 10.881], [-1.302, 5.918, 10.881], [-3.905, 1.973, 10.881], [-3.905, 5.918, 10.881], [-6.508, 1.973, 10.881], [-6.508, 5.918, 10.881], [-9.112, 1.973, 10.881], [-9.112, 5.918, 10.881], [-11.715, 1.973, 10.881], [-11.715, 5.918, 10.881], [-13.016, 3.945, 9.554], [-13.016, 0.0, 9.554], [-15.62, 3.945, 9.554], [-15.62, 0.0, 9.554], [0.0, 3.945, 9.554], [0.0, 0.0, 9.554], [-2.603, 3.945, 9.554], [-2.603, 0.0, 9.554], [-5.206, 3.945, 9.554], [-5.206, 0.0, 9.554], [-7.81, 3.945, 9.554], [-7.81, 0.0, 9.554], [-10.413, 3.945, 9.554], [-10.413, 0.0, 9.554], [-11.715, 5.918, 8.196], [-11.715, 1.973, 8.196], [-14.318, 5.918, 8.196], [-14.318, 1.973, 8.196], [-16.921, 5.918, 8.196], [-16.921, 1.973, 8.196], [-1.302, 5.918, 8.196], [-1.302, 1.973, 8.196], [-3.905, 5.918, 8.196], [-3.905, 1.973, 8.196], [-6.508, 5.918, 8.196], [-6.508, 1.973, 8.196], [-9.112, 5.918, 8.196], [-9.112, 1.973, 8.196], [-10.413, 0.0, 7.0], [-10.413, 3.945, 7.0], [-13.016, 0.0, 7.0], [-13.016, 3.945, 7.0], [-15.62, 0.0, 7.0], [-15.62, 3.945, 7.0], [0.0, 0.0, 7.0], [0.0, 3.945, 7.0], [-2.603, 0.0, 7.0], [-2.603, 3.945, 7.0], [-5.206, 0.0, 7.0], [-5.206, 3.945, 7.0], [-7.81, 0.0, 7.0], [-7.81, 3.945, 7.0]]}, "structure_after_dft": {"cell_A": [[0.0, 7.891, 0.0], [-18.223, 0.0, 0.0], [0.0, 0.0, 28.139]], "symbols": ["I", "Pb", "I", "I", "Pb", "I", "I", "Pb", "I", "I", "Pb", "I", "I", "Pb", "I", "I", "Pb", "I", "I", "Pb", "I", "I", "Pb", "I", "Rh", "Rh", "Rh", "Rh", "Rh", "Rh", "Rh", "Rh", "Rh", "Rh", "Rh", "Rh", "Rh", "Rh", "Rh", "Rh", "Rh", "Rh", "Rh", "Rh", "Rh", "Rh", "Rh", "Rh", "Rh", "Rh", "Rh", "Rh", "Rh", "Rh", "Rh", "Rh", "Rh", "Rh", "Rh", "Rh", "Rh", "Rh", "Rh", "Rh", "Rh", "Rh", "Rh", "Rh", "Rh", "Rh", "Rh", "Rh", "Rh", "Rh", "Rh", "Rh", "Rh", "Rh", "Rh", "Rh", "Rh", "Rh", "Rh", "Rh", "Rh", "Rh", "Rh", "Rh", "Rh", "Rh", "Rh", "Rh", "Rh", "Rh", "Rh", "Rh", "Rh", "Rh", "Rh", "Rh", "Rh", "Rh", "Rh", "Rh", "Rh", "Rh", "Rh", "Rh", "Rh", "Rh", "Rh", "Rh", "Rh", "Rh", "Rh", "Rh", "Rh", "Rh", "Rh", "Rh", "Rh", "Rh"], "positions_A": [[-20.577, 4.818, 19.992], [-20.244, 5.934, 16.528], [-16.847, 5.946, 16.32], [-22.676, 8.867, 20.683], [-23.11, 11.549, 19.244], [-22.265, 9.888, 16.318], [-16.508, 4.895, 20.62], [-16.068, 7.604, 19.233], [-13.214, 6.621, 17.143], [-18.615, 8.739, 19.971], [-18.884, 9.882, 16.519], [-15.491, 9.947, 16.822], [-11.903, 5.519, 21.0], [-11.451, 8.133, 19.197], [-9.335, 6.807, 17.094], [-13.891, 9.375, 20.971], [-14.029, 11.866, 19.064], [-11.576, 10.76, 17.07], [-7.054, 5.418, 20.989], [-6.896, 7.915, 19.097], [-5.4, 6.006, 16.824], [-9.012, 9.453, 21.007], [-9.48, 12.071, 19.179], [-7.694, 10.547, 17.14], [0.006, 3.998, 14.821], [0.005, -0.033, 14.841], [-2.616, 3.908, 14.843], [-2.616, 0.054, 14.824], [-5.253, 4.02, 14.878], [-5.265, -0.03, 14.885], [-7.843, 3.936, 14.8], [-7.852, -0.007, 14.79], [-10.421, 3.94, 14.792], [-10.411, -0.004, 14.792], [-12.983, 3.94, 14.79], [-12.99, -0.011, 14.8], [-15.571, 3.915, 14.884], [-15.583, 0.074, 14.876], [-16.909, 5.923, 13.476], [-16.916, 1.979, 13.548], [-1.337, 5.922, 13.57], [-1.271, 1.977, 13.568], [-3.913, 5.924, 13.549], [-3.922, 1.977, 13.476], [-6.505, 5.916, 13.539], [-6.529, 1.966, 13.554], [-9.118, 5.898, 13.55], [-9.111, 1.97, 13.55], [-11.718, 5.914, 13.549], [-11.712, 1.951, 13.549], [-14.301, 5.909, 13.555], [-14.324, 1.97, 13.54], [-15.62, 0.0, 12.204], [-15.62, 3.945, 12.204], [-18.223, 0.0, 12.204], [-18.223, 3.945, 12.204], [-2.603, 0.0, 12.204], [-2.603, 3.945, 12.204], [-5.206, 0.0, 12.204], [-5.206, 3.945, 12.204], [-7.81, 0.0, 12.204], [-7.81, 3.945, 12.204], [-10.413, 0.0, 12.204], [-10.413, 3.945, 12.204], [-13.016, 0.0, 12.204], [-13.016, 3.945, 12.204], [-14.318, 1.973, 10.895], [-14.318, 5.918, 10.895], [-16.921, 1.973, 10.895], [-16.921, 5.918, 10.895], [-1.302, 1.973, 10.895], [-1.302, 5.918, 10.895], [-3.905, 1.973, 10.895], [-3.905, 5.918, 10.895], [-6.508, 1.973, 10.895], [-6.508, 5.918, 10.895], [-9.112, 1.973, 10.895], [-9.112, 5.918, 10.895], [-11.715, 1.973, 10.895], [-11.715, 5.918, 10.895], [-13.016, 3.945, 9.576], [-13.016, 0.0, 9.576], [-15.62, 3.945, 9.576], [-15.62, 0.0, 9.576], [0.0, 3.945, 9.576], [0.0, 0.0, 9.576], [-2.603, 3.945, 9.576], [-2.603, 0.0, 9.576], [-5.206, 3.945, 9.576], [-5.206, 0.0, 9.576], [-7.81, 3.945, 9.576], [-7.81, 0.0, 9.576], [-10.413, 3.945, 9.576], [-10.413, 0.0, 9.576], [-11.715, 5.918, 8.216], [-11.715, 1.973, 8.216], [-14.318, 5.918, 8.216], [-14.318, 1.973, 8.216], [-16.921, 5.918, 8.216], [-16.921, 1.973, 8.216], [-1.302, 5.918, 8.216], [-1.302, 1.973, 8.216], [-3.905, 5.918, 8.216], [-3.905, 1.973, 8.216], [-6.508, 5.918, 8.216], [-6.508, 1.973, 8.216], [-9.112, 5.918, 8.216], [-9.112, 1.973, 8.216], [-10.413, 0.0, 7.035], [-10.413, 3.945, 7.035], [-13.016, 0.0, 7.035], [-13.016, 3.945, 7.035], [-15.62, 0.0, 7.035], [-15.62, 3.945, 7.035], [0.0, 0.0, 7.035], [0.0, 3.945, 7.035], [-2.603, 0.0, 7.035], [-2.603, 3.945, 7.035], [-5.206, 0.0, 7.035], [-5.206, 3.945, 7.035], [-7.81, 0.0, 7.035], [-7.81, 3.945, 7.035]]}}], "notes_on_the_results": {"notes": ["in the first cell, the atoms of the sheet's lowest plane lie from 1.71 to 2.45 Å over the contact's top plane, and the barriers are means over places that differ by up to 1.59 eV", "in the second cell, the atoms of the sheet's lowest plane lie from 1.49 to 2.31 Å over the contact's top plane, and the barriers are means over places that differ by up to 1.72 eV", "a bond in the sheet has changed by over 10%, so the barriers only say where the free sheet's edges would lie"]}, "run_times": ["starting structure from the learned potential PET-MAD, 2 runs (108 to 122 atoms): 104 to 181 s each on 16 vCPUs (AMD EPYC, Intel Xeon).", "r²SCAN+rVV10 relaxation in our DFT code, 2 runs (108 to 122 atoms): 1,502 to 1,652 s each on 60 vCPUs (AMD EPYC, Intel Xeon).", "r²SCAN+rVV10 single point in our DFT code, 2 runs (108 to 122 atoms): 227 to 259 s each on 60 vCPUs (AMD EPYC, Intel Xeon).", "r²SCAN+rVV10 single points on the whole and its two parts in our DFT code, 2 runs (108 to 122 atoms): 378 to 849 s each on 60 vCPUs (AMD EPYC, Intel Xeon).", "HSE06 run on the free sheet of PbI₂ for its spin–orbit shifts, without the coupling, started from r²SCAN, in our DFT code (3 atoms): 760 s on 16 vCPUs (Intel Xeon).", "HSE06 run on the free sheet of PbI₂ for its spin–orbit shifts, with the coupling, started from r²SCAN, in our DFT code (3 atoms): 3,174 s on 16 vCPUs (Intel Xeon)."]}